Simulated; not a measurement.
{"formula": "TlPaI6", "space_group": "C2/m", "property": "effective masses", "method": {"name": "r²SCAN+rVV10 without spin–orbit coupling or phonons, as the bare bands' conductivity masses, averaged over each edge's carriers at 300 K", "program": "The DFT code and BoltzTraP2 26.3.1"}, "notes": ["A carrier's mass is the harmonic mean over directions.", "The distance to the next band is the least at one k-point, among the states within 0.1 eV of the edge.", "A density-of-states mass gives the effective density of states at 300 K, and can lie under the conductivity mass where a band isn't parabolic.", "Values are capped at 50 mₑ. A heavier mass is only rough, and the interpolation's noise can make it far too light.", "In reality an actinide's 5f bands are much changed by spin–orbit coupling and by correlation, which are left out, so the figures for any edge that is made of them are only a rough guide.", "Coordinates of k are in the reciprocal axes of the conventional cell.", "The remaining notes are on the crystal's structure and ground state.", "Few compounds of Pa have been made, so a missing competing phase is likelier than usual.", "Where empty 5f levels set the gap, that in r²SCAN+rVV10 can be far narrower than a hybrid functional's, and we haven't tested it against measurement.", "With spin–orbit coupling a gap in r²SCAN+rVV10 is usually too narrow, so it needn't be nearer the real one than the gap without."], "caution": "Some of these results are doubtful; see the notes after them.", "structure": {"cell": {"a": 8.142, "b": 12.354, "c": 7.605, "beta": 106.33}, "sites": [["Tl", "2a", 0, 0, 0], ["Pa", "2d", 0, 0.5, 0.5], ["I", "4i", 0.2391, 0, 0.6973], ["I", "8j", 0.1906, 0.3299, 0.7459]], "relaxed_in": "r²SCAN+rVV10", "starting_structure": "a calculated one from the Alexandria database"}, "values": {"electron_mass_mₑ": "over 50", "electron_masses_by_direction_mₑ": {"at 14° from the normal to the ab plane": "over 50", "at 14° from a": "over 50", "along b": "over 50"}, "electron_mass_within_layers_mₑ": "over 50", "electron_density_of_states_mass_mₑ": 31, "effective_density_of_conduction_states_at_300_K_per_cm3": 4.3e+21, "conduction_bottom_at": "zone-boundary point k = (0.5, 0.5, −0.5)", "distance_to_the_next_conduction_band_eV": 0.08, "hole_mass_mₑ": 1.1, "hole_masses_by_direction_mₑ": {"along [101]": 0.57, "along b": 1.9, "at 3° from [10−1]": 2.1}, "hole_mass_within_layers_mₑ": 0.9, "hole_density_of_states_mass_mₑ": 1.8, "effective_density_of_valence_states_at_300_K_per_cm3": 5.9e+19, "valence_top_at": "near k = (0, 0.33, 0.5)", "distance_to_the_next_valence_band_eV": 0.03}, "ground_state": {"method": "r²SCAN+rVV10", "program": "dft", "energy_above_hull_meV_per_atom": 0, "magnetic_order": "none"}, "notes_on_the_results": {"notes": ["The conduction band comes within 0.02 eV of its bottom at a point near k = (0, 0.33, 0.5) too.", "Electrons, whose edge lies at the zone-boundary point k = (0.5, 0.5, −0.5): 610 mₑ at 14° from the normal to the ab plane, 980 at 14° from a and 1200 along b, with a harmonic mean of 870. Within the layers the mass runs from 610 mₑ at 14° from the normal to the ab plane to 980 at 14° from a, with a harmonic mean of 750. Their band comes within 0.02 eV of that edge at a point near k = (0, 0.33, 0.5), where the gap counts as direct. Their density-of-states mass, with all bands and valleys, is 30.9 mₑ. At the edge's own wavevector, the next band lies 0.20 eV higher. Among the states within 0.1 eV of the edge, that vertical distance falls to about 0.08 eV.", "HSE06 puts the conduction bottom at Γ, so the electrons' masses may differ from these.", "With spin–orbit coupling the conduction bottom is at Γ, so the electrons' masses may differ from these."], "on_the_method": {"known_error": "We have no test on bands as narrow as its electrons', whose masses depend strongly on the functional, and whose real carriers often hop as small polarons."}}, "run_times": {"this_property": ["r²SCAN+rVV10 single point with band energies, 6 runs (8 atoms, 3×3×3 k-mesh): from 7 s (bands at 48 k-points) to 17 s (bands at 320 k-points) on 16 vCPUs, summing to 75 s.", "r²SCAN+rVV10 single point with band energies (8 atoms, 3×3×3 k-mesh, bands at 1 k-point): 7 s on 4 vCPUs (AMD EPYC).", "BoltzTraP2, band interpolation and Boltzmann transport (8 atoms, 10 bands, 612 irreducible k-points): 31 s on 4 vCPUs (Intel Xeon).", "Together these used 23 vCPU-minutes."]}}